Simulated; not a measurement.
{"formula": "CrNi5Al6", "space_group": "Cmmm", "property": "orbital make-up of the electronic states", "method": {"name": "r²SCAN, with Löwdin's projections of the states", "program": "our DFT code", "known_error": "In our tests on 61 crystals, our DFT code and VASP agreed within 0.05 eV on a centre and 1 point on a share nine times in ten, but another choice of orbitals often changes a share by 10 to 60% of itself, and typically moves a centre by 0.1 eV, or by 0.3 for an early metal's d and 0.7 for a metal's p."}, "notes": ["Our DFT code projects the states on free atoms' orbitals, made orthogonal by Löwdin's method, and our own script averages over energy, so counts and shares are approximate.", "A shell's centre is the mean energy of the middle 80% of its filled states, over all its element's atoms, and its marks are the means around their 10% and 90% points. Its count includes its share of the bonds, so a formally empty shell has one too.", "Energies are from the Fermi level, and states are counted down to −12 eV, or −17 for Cr 3d and Al 3p. A shell may have gaps between its marks, so its centre is a mean and needn't be a level. Weight in a distant band can pull a mark far out, and the centre too.", "Densities of states are of both spins, and are converged to about 5%, except beside narrow peaks and in dips. Those at the Fermi level are averaged over about 0.1 eV, so beside a steep edge they take in its tail.", "The rest of the states lies in shells that aren't named, such as most elements' outer s, or in no orbital, as between the atoms. Most metals' empty p shells aren't projected on, so their neighbours' counts and shares take in part of that weight.", "The remaining notes are on the crystal's structure and ground state.", "r²SCAN puts the magnetic metals Cr, Fe and Co too low in energy beside many of their compounds, so one that has been made can seem unstable, most of all where that element is among its competing phases.", "r²SCAN can give a metal moments that are too large, or that the real one lacks, and can choose the wrong order."], "caution": "The crystal's structure or ground state is in some doubt; see the notes after the results.", "structure": {"cell": {"a": 4.109, "b": 12.355, "c": 5.773}, "sites": [["Cr", "2a", 0, 0, 0], ["Ni", "2d", 0, 0, 0.5], ["Ni", "4i", 0, 0.3398, 0], ["Ni", "4j", 0, 0.3331, 0.5], ["Al", "4l", 0, 0.5, 0.2652], ["Al", "8n", 0, 0.172, 0.2548]], "relaxed_in": "r²SCAN", "starting_structure": "a calculated one from the Alexandria database"}, "values": {"filled_shells": {"Cr 3d": {"electrons_per_atom": 5.2, "centre_eV": -2.54, "lower_mark_eV": -5.0, "upper_mark_eV": -0.9}, "Ni 3d": {"electrons_per_atom": 9.0, "centre_eV": -2.48, "lower_mark_eV": -4.1, "upper_mark_eV": -1.2}, "Al 3p": {"electrons_per_atom": 2.4, "centre_eV": -4.51, "lower_mark_eV": -8.4, "upper_mark_eV": -1.3}}, "states_at_the_fermi_level_per_eV_per_atom": 0.36, "mean_states_per_eV_per_atom_in_ranges_from_the_fermi_level": {"−1.5 to 0 eV": 0.47, "−0.3 to 0 eV": 0.39, "0 to 0.3 eV": 0.36, "0 to 1.5 eV": 0.38}, "shares_at_the_fermi_level_percent": {"Ni 3d": 45, "Al 3p": 28, "Cr 3d": 14, "the rest": 13}, "states_at_the_fermi_level_per_eV_per_atom_of_its_element": {"Cr 3d": 0.61, "Ni 3d": 0.39, "Al 3p": 0.2}}, "ground_state": {"method": "r²SCAN", "program": "our DFT code", "energy_above_hull_meV_per_atom": 56, "magnetic_order": "antiferromagnetic", "kind_of_order_is_decided_in_this_method": false}, "notes_on_the_results": {"notes": ["Within 1.5 eV of the Fermi level the density of states, per eV and atom and averaged over about 0.1 eV, is highest (0.62) at −0.75 eV. Within 1.5 eV of the Fermi level it is lowest (0.26) at the upper end of that range.", "The remaining notes are on the crystal's structure and ground state.", "The magnetic order is undecided, since the lowest states are too close to rank with confidence."]}, "run_times": {"this_property": ["Our DFT code, r²SCAN single point with density of states (24 atoms, 243 k-points, 1,734-point k-mesh for the density of states, spin-polarised): 2.8 min on 16 vCPUs (AMD EPYC)."]}}